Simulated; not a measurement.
{"formula": "Pb3(B3O7)(NO3)", "space_group": "Pnma", "property": "spin–orbit splittings at the band edges", "method": {"name": "r²SCAN with spin–orbit coupling", "program": "dft", "known_error": "In our tests on 11 semiconductors with no atom heavier than tellurium, r²SCAN's split-off energies were typically 5% under the measured ones (in Carrier and Wei, arXiv:cond-mat/0403409), while its gaps are usually too narrow, and its spin splittings have had only one test against measurement (Sakano et al., arXiv:1205.3005)."}, "notes": ["The bands, and so the gap, were made self-consistent with spin–orbit coupling, with no atom moved.", "The crystal has an inversion, which with time reversal keeps every level twofold, so no band's spins are split.", "The remaining notes are on the crystal's structure and ground state.", "The gap in r²SCAN is typically 20 to 30% too narrow, by our tests.", "With spin–orbit coupling a gap in r²SCAN is usually too narrow, so it needn't be nearer the real one than the gap without."], "caution": "The crystal's structure or ground state is in some doubt; see the notes after the results.", "structure": {"cell": {"a": 10.392, "b": 7.987, "c": 11.162}, "sites": [["Pb", "4c", 0.2248, 0.25, 0.0387], ["Pb", "8d", 0.0802, 0.5206, 0.768], ["B", "4c", 0.1581, 0.25, 0.3046], ["B", "8d", 0.1243, 0.0982, 0.4969], ["N", "4c", 0.3863, 0.25, 0.5866], ["O", "4c", 0.0512, 0.25, 0.218], ["O", "4c", 0.1055, 0.25, 0.5559], ["O", "4c", 0.2801, 0.25, 0.2377], ["O", "4c", 0.3712, 0.25, 0.6977], ["O", "8d", 0.1038, 0.6137, 0.0308], ["O", "8d", 0.1216, 0.5448, 0.5628], ["O", "8d", 0.1519, 0.0958, 0.3772]], "relaxed_in": "r²SCAN", "starting_structure": "a measured one from the Crystallography Open Database"}, "values": {"r²SCAN_gap_without_the_coupling_eV": 3.52, "r²SCAN_gap_with_the_coupling_eV": 3.4, "valence_top_at": "Γ", "conduction_bottom_at": "Γ", "valence_spin_splitting_meV": 0, "valence_spin_splitting_coefficient_α_eV_Å": 0, "conduction_spin_splitting_meV": 0, "conduction_spin_splitting_coefficient_α_eV_Å": 0}, "ground_state": {"method": "r²SCAN", "program": "dft", "energy_above_hull_meV_per_atom": 0, "magnetic_order": "none"}, "notes_on_the_results": {"notes": ["Without the coupling, neither edge is a threefold level that lies clear of the other bands, so no split-off energy is given.", "The remaining notes are on the crystal's structure and ground state.", "The ground state's band edges weren't searched for again with spin–orbit coupling, so its gap with that may be too wide."]}, "run_times": {"this_property": ["r²SCAN+SOC single point with band energies (68 atoms, 12 k-points, with a search for the band edges over many further k-points): 64 s on 16 vCPUs (AMD EPYC)."]}}